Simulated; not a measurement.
{"formula": "In2Se3", "space_group": "P6_1", "property": "electronic permittivity and Born charges", "method": {"name": "HSE06 perturbation theory, with the ions held, on the structure from r²SCAN+rVV10", "program": "dft", "known_error": "In our tests of HSE06 on 19 crystals without moments, the electronic permittivity was typically 2% from the measured one, and at worst 35% too low."}, "notes": ["Those differ slightly, which adds to the error of any difference between the runs, and can by itself fail a check.", "The indices and the reflectance, at normal incidence, hold well below the gap and above the vibrations, and the polarisability is by Clausius and Mossotti's relation. A single permittivity is a mean over directions, and the single index and the reflectance follow from the mean electronic permittivity. The principal indices are listed lowest first, and the birefringence is their spread.", "Tensors have x along a and y in the plane of a and b, and a Born tensor is that of the atom at its site's listed position, with a row for each direction of the field. An element's sites are numbered in the structure's order.", "The structure's stability wasn't tested in HSE06.", "The remaining notes are on the crystal's structure and ground state.", "The gap in r²SCAN+rVV10 is typically 20 to 30% too narrow, by our tests."], "caution": "Some of these results are doubtful; see the notes after them.", "structure": {"cell": {"a": 7.192, "c": 19.346}, "sites": [["In", "6a", 0.0096, 0.3109, 0], ["In", "6a", 0.0167, 0.6717, 0.1389], ["Se", "6a", 0.0305, 0.6643, 0.3514], ["Se", "6a", 0.0418, 0.6946, 0.0029], ["Se", "6a", 0.0748, 0.346, 0.1462]], "relaxed_in": "r²SCAN+rVV10", "starting_structure": "a measured one from the Crystallography Open Database"}, "values": {"electronic_permittivity": 6.54, "refractive_index": 2.56, "principal_refractive_indices": [2.543, 2.564, 2.564], "birefringence": 0.021, "reflectance_below_the_gap": 0.192, "electronic_polarisability_Å3_per_formula_unit": 22.4, "electronic_permittivity_tensor": [[6.57, 0, 0], [0, 6.57, 0], [0, 0, 6.47]], "born_charges_e": [{"site": "In1", "mean": 3.15, "tensor": [[2.7, -0.59, -0.53], [0.58, 2.85, 0.01], [-0.31, 0.11, 3.89]]}, {"site": "In2", "mean": 2.74, "tensor": [[2.66, 0.59, 0.09], [-0.56, 2.8, 0.52], [-0.41, 0.52, 2.76]]}, {"site": "Se1", "mean": -2.01, "tensor": [[-2.19, -0.5, 0.05], [-0.55, -1.46, 0.39], [0.17, 0.36, -2.37]]}, {"site": "Se2", "mean": -1.97, "tensor": [[-2.16, 0.57, -0.47], [0.77, -1.53, -0.18], [-0.39, -0.23, -2.2]]}, {"site": "Se3", "mean": -1.91, "tensor": [[-1.11, 0.16, 0.23], [-0.02, -2.56, 0.2], [0.16, 0.15, -2.08]]}]}, "measured": ["Measured on In2Se3 (phase not stated): electronic permittivity 9.53."], "ground_state": {"method": "r²SCAN+rVV10", "program": "dft", "energy_above_hull_meV_per_atom": 0, "magnetic_order": "none"}, "notes_on_the_results": {"notes": ["The field's k-mesh was a little too coarse. So HSE06's response is corrected by two thirds of the change that r²SCAN shows from that mesh to a converged one, since HSE06's electronic permittivity changed by about that share in our tests. Uncorrected, the mean electronic permittivity is 6.37."]}, "run_times": {"this_property": ["HSE06 single point (30 atoms, 9 k-points): 59 s on 16 vCPUs (AMD EPYC).", "HSE06 DFPT permittivity and Born charges with their ground state (30 atoms, 9 k-points): 33 min on 32 vCPUs (AMD EPYC).", "r²SCAN DFPT permittivity and Born charges with their ground state (30 atoms, 9 k-points): 4.2 min on 16 vCPUs (AMD EPYC).", "r²SCAN DFPT permittivity and Born charges with their ground state (30 atoms, 32 k-points, further k-points of its own for the field's response): 3.5 min on 16 vCPUs (AMD EPYC).", "Together these used 20 vCPU-hours."]}}